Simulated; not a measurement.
{"formula": "Ni3Sn", "space_group": "Pmmn", "property": "surface energy and work function", "of": {"face": "(0 1 0)", "terminations": ["NiSn, with 2 Ni at 1.32 Å beneath it as cut", "2 Ni, with NiSn at 1.32 Å beneath it as cut"]}, "method": {"name": "r²SCAN on a slab", "program": "dft", "known_error": "In our r²SCAN tests, work functions were 0.2 eV too low on average and up to 0.7 (37 faces of 16 crystals), and five elements' mean surface energies within 21% of measurement; compounds' are untested."}, "notes": ["The slab has no spin, so any moment that Ni would take up at the face is left out.", "The surface stress is rough: in our test on one face of a metal, it went from 0.8 to 1.9 N/m with the mesh and the thickness.", "The cut breaks 31.6 Ni–Ni (2.51 to 2.72 Å) and 31.6 Ni–Sn (2.59 to 2.64 Å) bonds per nm², for the two new faces together.", "The slab's two sides differ, so its energy and stress are their means, and any pair of numbers is in the order of the terminations.", "The slab is bare and stoichiometric. A learned potential (PET-OMat) chose its cut and starting positions, from which r²SCAN relaxed it, with its middle held. A reconstruction may have been missed, and no other thickness was tried.", "The values leave out spin–orbit coupling.", "The remaining notes are on the crystal's structure and ground state.", "A real form can lie above another if it is made at high pressure or temperature. DFT can also misrank two forms, as r²SCAN puts rutile above anatase, and hcp Co above bcc."], "caution": "The crystal's structure or ground state is in some doubt; see the notes after the results.", "values": {"mean_surface_energy_J_per_m2": 1.97, "work_function_eV": [4.26, 4.39], "mean_tensile_surface_stress_averaged_over_directions_N_per_m": 0.7, "outer_atoms_move_out_from_slab_middle_A": [{"Ni": -0.14, "Sn": 0.02}, {"Ni": -0.22}]}, "structure": {"origin_choice": 2, "cell": {"a": 4.226, "b": 5.279, "c": 4.494}, "sites": [["Ni", "2a", 0.25, 0.25, 0.1958], ["Ni", "4e", 0.25, 0.5022, 0.6691], ["Sn", "2b", 0.25, 0.75, 0.1708]], "relaxed_in": "r²SCAN", "starting_structure": "a calculated one from the Materials Project", "slab": {"atoms": 24, "thickness_A": 15.8, "surface_cell": {"a": 4.23, "b": 4.49, "gamma": 90.0}}}, "ground_state": {"method": "r²SCAN", "program": "dft", "energy_above_hull_meV_per_atom": 14, "magnetic_order": "none"}, "notes_on_the_results": {"notes": ["Another cut of this face gives 1.88 J/m².", "Another cut of this face gives 1.93 J/m².", "The remaining notes are on the crystal's structure and ground state.", "Another structure of this formula, a measured one (COD 9014799) in space group Pm-3m, lies 9 meV per atom below the crystal."]}, "run_times": {"this_property": ["The learned potential PET-OMat, first guess at the structure, which DFT may not use (8 atoms): 10 s on 4 vCPUs (AMD EPYC).", "The learned potential PET-OMat, screening and relaxations of candidate slabs, 3 runs (at most 112 atoms): from 18 s (1 face) to 87 s (12 faces) on 16 vCPUs (Intel Xeon), summing to 2.3 min.", "r²SCAN relaxation in a fixed cell, 5 runs (cell with vacuum): from 21 s (24 atoms, 63 k-points, 4 steps) to 2.1 min (48 atoms, 45 k-points, 5 steps) on 16 vCPUs (AMD EPYC), summing to 4.8 min.", "r²SCAN single point, 9 runs: from 14 s (8 atoms, 13×13×13 k-mesh) to 2.9 min (48 atoms, 91 k-points, cell with vacuum) on 16 vCPUs (AMD EPYC), summing to 7.5 min.", "Together these used 3.9 vCPU-hours.", "These runs were for 5 cuts of its faces together."]}}